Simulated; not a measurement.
{"formula": "Ca5ZnO6", "space_group": "C2/m", "property": "point defect", "of": {"defect": "O vacancy", "site": ["O", "8j", 0.2444, 0.3381, 0.7465]}, "method": {"name": "DD-RSH-CAM supercell at one k-point, with the atoms held where r²SCAN left them after a search in PBEsol, and corrected for its size", "program": "VASP 6.6.1, with our DFT code for the band gap and the permittivities, and pydefect 0.10.1 for the correction", "known_error": "Seven anion vacancies' levels were 0.2 eV from measured ones on average."}, "notes": ["A charge more negative than −2 would be unusual for this defect, and isn't counted.", "In our tests on nine oxides of Zn, Cd or main-group metals, DD-RSH-CAM's gap was always wider than the measured one, by 0.7 eV on average. So this gap may be too wide, and levels may lie nearer one edge or both than is given.", "The remaining notes are on the crystal's structure and ground state.", "The gap in r²SCAN is typically 20 to 30% too narrow, by our tests."], "caution": "Some of these results are doubtful; see the notes after them.", "structure": {"cell": {"a": 5.769, "b": 10.009, "c": 5.758, "beta": 109.37}, "sites": [["Ca", "2a", 0, 0, 0], ["Ca", "4g", 0, 0.3361, 0], ["Ca", "4h", 0, 0.1672, 0.5], ["Zn", "2d", 0, 0.5, 0.5], ["O", "4i", 0.2589, 0, 0.7417], ["O", "8j", 0.2444, 0.3381, 0.7465]], "relaxed_in": "r²SCAN", "starting_structure": "a calculated one from the Alexandria database"}, "values": {"host_band_gap_eV": 6.57, "stable_charges": null, "transition_levels": [{"charges": "+2/+1", "above_valence_band_eV": 3.76, "below_conduction_band_eV": 2.81}, {"charges": "+1/0", "above_valence_band_eV": 4.49, "below_conduction_band_eV": 2.08}, {"charges": "0/-2", "above_valence_band_eV": null, "below_conduction_band_eV": null}]}, "ground_state": {"method": "r²SCAN", "program": "our DFT code", "energy_above_hull_meV_per_atom": 58, "magnetic_order": "none"}, "notes_on_the_results": {"notes": ["Charges from +2 to −4 were calculated, in a supercell of 72 atoms whose images lie 10.0 Å apart. There, at one mean-value k-point, away from Γ, VASP relaxed 17 defect structures with PBEsol, and then, with r²SCAN, the best at each charge that the defect held. A relaxation stops, often at its first step in the second functional, once it is predicted to gain under 4 meV more in the first or 8 meV in the second, and that gain is counted. One that runs out of steps may have up to 50 meV left. The size correction (after Kumagai and Oba) uses a static permittivity of 27 to 72 by axis. Of two sites it is on the one that is lowest at a charge of +2, by 0.22 eV in PBEsol. Its other charges were started only there, and on another site its levels may differ.", "VASP then ran DD-RSH-CAM on seven of the defect's structures and on the perfect cell, with the atoms held. Those are the states that were stable in r²SCAN or might become so, and the hybrid hasn't tested any other charge. The valence-band top is the perfect cell's highest level, moved by r²SCAN's step from its k-point to the true top, and the gap of 6.6 eV is DD-RSH-CAM's by our DFT code. DD-RSH-CAM's share of exact exchange falls from 100% at short range to 27% at long range, which is the inverse of the crystal's electronic permittivity, and is half way between at 0.3 Å.", "The study in r²SCAN has these doubts. At a charge of −2, but for the move of the conduction-band bottom to HSE06's, electrons are bound hardly more deeply than in the perfect crystal, if at all, and may lie on the host. So that charge isn't counted. At a charge of −4, but for the move of the conduction-band bottom to HSE06's, electrons are bound hardly more deeply than in the perfect crystal, if at all, and may lie on the host. So that charge isn't counted. Whether a charge more negative than 0 is stable isn't known, since that turns on an energy that this method can't give. The hybrid ran only on its structures, so a level beside a charge of −2 and −4 isn't settled here either.", "As the Fermi level rises through the gap, the defect's charge seems to go from +2 to +1, then 0, then −2, then −4. (+2/+1) lies 3.76 eV above the valence-band top and 2.81 eV below the conduction-band bottom. (+1/0) lies 4.49 eV above the valence-band top and 2.08 eV below the conduction-band bottom. (0/−2) isn't settled, and came out 5.98 eV above the valence-band top and 0.59 eV below the conduction-band bottom. It takes more than one electron at once, but there the charge −1 lies 0.07 eV higher, so near that a negative U isn't shown. (−2/−4) isn't settled, and came out 6.13 eV above the valence-band top and 0.44 eV below the conduction-band bottom. It takes more than one electron at once, but there the charge −3 lies 0.06 eV higher, so near that a negative U isn't shown.", "Counting from the valence-band top, the study from r²SCAN's energies, in HSE06's gap of 5.1 eV, has (+2/+1) at 2.84 eV; (+1/0) at 3.33 eV; (0/−2) at 4.84 eV; (−2/−4) at 5.03 eV. That puts (+2/+1) 2.30 eV, (+1/0) 1.82 eV, (0/−2) 0.30 eV and (−2/−4) 0.12 eV below HSE06's conduction-band bottom. Not all of that study's levels are settled.", "At a charge of +2, its nearest Zn (at first 2.30 Å away) moves about 0.3 Å outwards, and its 5 nearest Ca (at first 2.34 to 2.43 Å away) move about 0.15 Å outwards. At a charge of +1, with one unpaired electron, its nearest Zn (at first 2.30 Å away) moves about 0.2 Å outwards, and its 5 nearest Ca (at first 2.34 to 2.43 Å away) move about 0.1 Å outwards. At a charge of 0, its nearest Zn (at first 2.30 Å away) moves about 0.6 Å inwards, and its 5 nearest Ca (at first 2.34 to 2.43 Å away) move about 0.1 Å outwards. At a charge of −2, its nearest Zn (at first 2.30 Å away) moves about 0.5 Å inwards, and its 5 nearest Ca (at first 2.34 to 2.43 Å away) move about 0.1 Å outwards. At a charge of −4, its nearest Zn (at first 2.30 Å away) moves about 0.55 Å inwards, and its 5 nearest Ca (at first 2.34 to 2.43 Å away) move about 0.1 Å outwards.", "At a charge of −4 the defect has more electrons than its kind usually holds. The extra electrons may be trapped on the host's atoms beside it, and no run shows whether they would be lower if trapped far away."]}, "run_times": {"this_property": ["Our DFT code, r²SCAN DFPT permittivity and Born charges with their ground state (12 atoms, 4×4×4 k-mesh, further k-points of its own for the field's response): 17 s on 16 vCPUs (AMD EPYC).", "Our DFT code, RPA@r²SCAN dielectric matrix at one q-point with its ground state (12 atoms, 5 k-points, 654 empty bands, 150 eV screening cutoff): 7 s on 16 vCPUs (AMD EPYC).", "Our DFT code, DD-RSH-CAM single point (12 atoms, 36 k-points): 29 s on 16 vCPUs (AMD EPYC).", "Our DFT code, DD-RSH-CAM's screened stand-in single point with band energies (12 atoms, 36 k-points, bands at 4 k-points): 54 s on 16 vCPUs (AMD EPYC).", "Our DFT code, r²SCAN single point (12 atoms, 4×4×4 k-mesh): 4 s on 4 vCPUs (AMD EPYC 9R45).", "Our DFT code, HSE06 single point with band energies (12 atoms, 36 k-points, bands at 4 k-points): 48 s on 16 vCPUs (AMD EPYC).", "Our DFT code, r²SCAN single point with band energies (12 atoms, 5×5×5 k-mesh, bands at 4 k-points): 12 s on 4 vCPUs (AMD EPYC).", "Our DFT code, r²SCAN DFPT Γ-point phonons, permittivity and Born charges with their ground state (12 atoms, 4×4×4 k-mesh, further k-points of its own for the field's response): 31 s on 16 vCPUs (AMD EPYC).", "pydefect, finite-size charge corrections, 27 runs: 2 to 4 s each on 4 vCPUs, summing to 76 s.", "Its runs, timed or not, include those on the perfect crystal, and the semilocal search for the defect's structures."]}}